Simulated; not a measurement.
{"formula": "BaAgScTe3", "space_group": "Cmcm", "property": "orbital make-up of the electronic states", "method": {"name": "r²SCAN+rVV10, with Löwdin's projections of the states", "program": "our DFT code", "known_error": "In our tests on 61 crystals, our DFT code and VASP agreed within 0.05 eV on a centre and 1 point on a share nine times in ten, but another choice of orbitals often changes a share by 10 to 60% of itself, and typically moves a centre by 0.1 eV, or by 0.3 for an early metal's d and 0.7 for a metal's p."}, "notes": ["Our DFT code projects the states on free atoms' orbitals, made orthogonal by Löwdin's method, and our own script averages over energy, so counts and shares are approximate.", "A shell's centre is the mean energy of the middle 80% of its filled states, over all its element's atoms, and its marks are the means around their 10% and 90% points. Its count includes its share of the bonds, so a formally empty shell has one too.", "Energies are from the valence-band top, and states are counted down to −12 eV, or −17 for Ba 5p, Sc 3d, Te 5s and Te 5p. A shell may have gaps between its marks, so its centre is a mean and needn't be a level. Weight in a distant band can pull a mark far out, and the centre too.", "The shares of the highest filled and the lowest empty state are means over any states that are degenerate with them. Those within 0.3 eV can differ, since a flatter band nearby can outweigh that state.", "The rest of the states lies in shells that aren't named, such as most elements' outer s, or in no orbital, as between the atoms. Most metals' empty p shells aren't projected on, so their neighbours' counts and shares take in part of that weight.", "The empty d shell of Ba is projected on for the shares, and not for the counts.", "The d shells of Ba and Sc are wide enough to take in part of the neighbours' states, so their weight in the filled states can be too high.", "These states are calculated without spin–orbit coupling, which would split Ba 5p and Te 5p.", "The remaining notes are on the crystal's structure and ground state.", "r²SCAN+rVV10 puts Cu's and Ag's filled d levels too high, so such a compound's gap is typically 0.6 to 1.1 eV too narrow, and can close.", "With spin–orbit coupling a gap in r²SCAN+rVV10 is usually too narrow, so it needn't be nearer the real one than the gap without."], "caution": "The crystal's structure or ground state is in some doubt; see the notes after the results.", "values": {"filled_shells": {"Ag 4d": {"electrons_per_atom": 9.9, "centre_eV": -4.68, "lower_mark_eV": -5.1, "upper_mark_eV": -2.7}, "Ba 5p": {"electrons_per_atom": 6.0, "centre_eV": -13.77, "lower_mark_eV": -13.9, "upper_mark_eV": -13.2}, "Sc 3d": {"electrons_per_atom": 1.7, "centre_eV": -2.47, "lower_mark_eV": null, "upper_mark_eV": -1.2}, "Te 5s": {"electrons_per_atom": 1.8, "centre_eV": -11.08, "lower_mark_eV": -11.7, "upper_mark_eV": -9.2}, "Te 5p": {"electrons_per_atom": 4.9, "centre_eV": -2.57, "lower_mark_eV": -4.7, "upper_mark_eV": -1.0}}, "shares_within_0.3_eV_of_the_valence_band_top_percent": {"Te 5p": 83, "Ag 4d": 9, "Sc 3d": 3, "Ba 5d": 2, "the rest": 2}, "shares_within_0.3_eV_of_the_conduction_band_bottom_percent": {"Sc 3d": 69, "Ba 5d": 17, "Te 5p": 5, "Ag 4d": 1, "Te 5s": 1, "the rest": 7}, "shares_of_the_highest_filled_state_percent": {"Te 5p": 88, "Ag 4d": 9, "Ba 5d": 1, "the rest": 1}, "shares_of_the_lowest_empty_state_percent": {"Sc 3d": 62, "Ba 5d": 24, "Te 5p": 3, "Ag 4d": 2, "Te 5s": 1, "the rest": 9}}, "structure": {"cell": {"a": 4.415, "b": 14.772, "c": 11.149}, "sites": [["Ag", "4c", 0, 0.4648, 0.25], ["Ba", "4c", 0, 0.7575, 0.25], ["Sc", "4a", 0, 0, 0], ["Te", "4c", 0, 0.0768, 0.25], ["Te", "8f", 0, 0.3653, 0.0419]], "relaxed_in": "r²SCAN+rVV10", "starting_structure": "a calculated one, made by putting other elements into a structure from the Materials Project or the Crystallography Open Database and relaxing it with the learned potential PET-OMat"}, "ground_state": {"method": "r²SCAN+rVV10", "program": "our DFT code", "energy_above_hull_meV_per_atom": 21, "magnetic_order": "none"}, "notes_on_the_results": {"notes": ["Part of Sc 3d lies far down, among the s bands, which pull its lower mark down to −6.9 eV, so that isn't given as a value.", "The highest energy at which Ba 5p holds most of the states is −13.56 eV, and the next band begins 1.50 eV above that.", "The remaining notes are on the crystal's structure and ground state.", "The crystal lies 21 meV per atom above another structure of this formula, one from OQMD in space group Pnma."]}, "run_times": {"this_property": ["Our DFT code, r²SCAN+rVV10 single point with density of states, 2 runs (12 atoms, 147 k-points, 845-point k-mesh for the density of states): 53 to 57 s each on 16 vCPUs (AMD EPYC).", "Of these, the runs added for the analysis of the shells (methods run: r²SCAN+rVV10) used 14 vCPU-minutes.", "Of these, the runs added for the analysis of the band edges (methods run: r²SCAN+rVV10) used 15 vCPU-minutes.", "A calculation may also rest on runs that weren't added for it."]}}